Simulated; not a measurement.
{"formula": "MgH4C4O6", "space_group": "C2/c", "property": "electronic permittivity and Born charges", "method": {"name": "HSE06 perturbation theory, with the ions held, on the structure from r²SCAN", "program": "dft", "known_error": "In our tests of HSE06 on 19 crystals without moments, the electronic permittivity was typically 2% from the measured one, and at worst 35% too low, but no tested crystal was molecular or hydrogen-bonded."}, "notes": ["The indices and the reflectance, at normal incidence, hold well below the gap and above the vibrations, and the polarisability is by Clausius and Mossotti's relation. A single permittivity is a mean over directions, and the single index and the reflectance follow from the mean electronic permittivity. The principal indices are listed lowest first, and the birefringence is their spread.", "Tensors have x along a and y in the plane of a and b, and a Born tensor is that of the atom at its site's listed position, with a row for each direction of the field. An element's sites are numbered in the structure's order.", "The structure's stability wasn't tested in HSE06.", "The remaining notes are on the crystal's structure and ground state.", "The gap in r²SCAN is typically 20 to 30% too narrow, by our tests."], "values": {"electronic_permittivity": 2.38, "refractive_index": 1.54, "principal_refractive_indices": [1.479, 1.562, 1.585], "birefringence": 0.106, "reflectance_below_the_gap": 0.046, "electronic_polarisability_Å3_per_formula_unit": 10.7, "electronic_permittivity_tensor": [[2.2, 0, -0.05], [0, 2.44, 0], [-0.05, 0, 2.5]], "born_charges_e": [{"site": "Mg", "mean": 2.27, "tensor": [[2.23, 0, -0.15], [0, 2.58, 0], [-0.32, 0, 2.0]]}, {"site": "H1", "mean": 0.7, "tensor": [[0.6, 0.01, 0.39], [-0.05, 0.32, -0.12], [0.48, 0, 1.18]]}, {"site": "H2", "mean": 0.02, "tensor": [[0.05, -0.04, 0.02], [-0.05, 0.02, 0.07], [-0.01, 0.03, 0.01]]}, {"site": "C1", "mean": 0.39, "tensor": [[0.8, 0.44, 0.03], [0.27, 0.44, -0.13], [0.03, -0.18, -0.07]]}, {"site": "C2", "mean": 1.64, "tensor": [[0.52, 0.65, -0.53], [0.8, 2.32, -0.37], [-0.29, -0.29, 2.08]]}, {"site": "O1", "mean": -1.1, "tensor": [[-1.23, -0.42, -0.04], [-0.4, -0.9, -0.06], [-0.17, -0.08, -1.18]]}, {"site": "O2", "mean": -1.34, "tensor": [[-0.86, -0.56, -0.06], [-0.55, -2.23, -0.2], [-0.01, 0.1, -0.94]]}, {"site": "O3", "mean": -1.45, "tensor": [[-0.99, -0.4, 0.27], [-0.36, -1.26, 0.62], [0.13, 0.31, -2.09]]}]}, "structure": {"cell": {"a": 6.774, "b": 9.36, "c": 9.437, "beta": 108.1}, "sites": [["Mg", "4e", 0, 0.1434, 0.25], ["H", "8f", 0.0956, 0.1609, 0.5556], ["H", "8f", 0.0722, 0.3534, 0.9248], ["C", "8f", 0.1538, 0.283, 0.0166], ["C", "8f", 0.2271, 0.3695, 0.1608], ["O", "8f", 0.0215, 0.1733, 0.0372], ["O", "8f", 0.2123, 0.0061, 0.8457], ["O", "8f", 0.2242, 0.3047, 0.2782]], "relaxed_in": "r²SCAN", "starting_structure": "a measured one from the Crystallography Open Database"}, "ground_state": {"method": "r²SCAN", "program": "dft", "energy_above_hull_meV_per_atom": 137, "magnetic_order": "none"}, "run_times": {"this_property": ["HSE06 single point (30 atoms, 12 k-points): 14 s on 16 vCPUs (Intel Xeon).", "HSE06 DFPT permittivity and Born charges with their ground state (30 atoms, 12 k-points, further k-points of its own for the field's response): 74 s on 16 vCPUs (Intel Xeon).", "Together these used 23 vCPU-minutes."]}}